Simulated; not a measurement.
{"formula": "NaFeHfS3", "space_group": "P-1", "property": "band gap", "method": {"name": "HSE06, without phonons or spin–orbit coupling, but for the values that name the coupling", "program": "dft", "known_error": "In our tests on 44 magnetic insulators of 3d metals, HSE06 missed the measured gap, mostly an edge of absorption, by 0.7 eV on average, and was usually too wide."}, "notes": ["Whether the gap is direct is judged in the zone of the magnetic cell, which is twice as large as the crystal's primitive cell and folds its bands.", "HSE06 can open a false gap in a magnetic chalcogenide, pnictide or intermetallic compound of V, Cr, Fe, Co or Ni that is really a metal, or make a real gap far too wide: in one of our tests three times the measured one.", "That is with the moments along c, and is only an estimate, since a magnet's band edges may be other states in the two methods.", "The remaining notes are on the crystal's structure and ground state.", "r²SCAN's large moments can open a gap in a chalcogenide or pnictide of Fe, Co or Ni that is really a metal, as FeSe is, though a real gap may also be over twice as wide.", "r²SCAN can choose the wrong magnetic order, or give one to a crystal that really has none.", "r²SCAN puts the magnetic metals Cr, Fe and Co too low in energy beside many of their compounds, so this crystal's energy above the hull may be too high."], "caution": "The crystal's structure or ground state is in some doubt; see the notes after the results.", "structure": {"cell": {"a": 7.315, "b": 7.813, "c": 9.487, "alpha": 73.84, "beta": 67.85, "gamma": 89.86}, "sites": [["Na", "2i", 0.0048, 0.2893, 0.239], ["Na", "2i", 0.4916, 0.7107, 0.7579], ["Fe", "2i", 0.1853, 0.5939, 0.3999], ["Fe", "2i", 0.345, 0.4175, 0.5913], ["Hf", "2i", 0.0577, 0.8228, 0.1608], ["Hf", "2i", 0.4626, 0.1913, 0.8272], ["S", "2i", 0.1077, 0.2774, 0.5329], ["S", "2i", 0.1889, 0.3954, 0.8597], ["S", "2i", 0.1985, 0.9477, 0.8502], ["S", "2i", 0.3055, 0.0592, 0.1455], ["S", "2i", 0.3081, 0.5998, 0.1349], ["S", "2i", 0.3867, 0.7443, 0.4757]], "relaxed_in": "r²SCAN", "starting_structure": "a guess, made by putting other elements into a known structure and scaling its cell"}, "values": {"band_gap_eV": 0.83, "gap_type": "indirect", "least_direct_gap_eV": 0.86, "band_gap_with_spin_orbit_eV": 0.83}, "ground_state": {"method": "r²SCAN", "program": "dft", "energy_above_hull_meV_per_atom": 41, "band_gap_eV": 0.29, "band_gap_with_spin_orbit_eV": 0.29, "magnetic_order": "antiferromagnetic"}, "notes_on_the_results": {"notes": ["Spin–orbit coupling doesn't change the gap in r²SCAN on this structure, and so is taken not to change HSE06's.", "The coupling changes the ground state's gap by at most a third, and on average narrows its direct gaps by under a third of the least one, so the bands are taken not to be inverted by it.", "The remaining notes are on the crystal's structure and ground state.", "The crystal's relaxation began in space group P2_1/m with 12 atoms in the primitive cell, and didn't keep that symmetry.", "The ground state's band edges weren't searched for again with spin–orbit coupling, so its gap with that may be too wide."]}, "run_times": {"this_property": ["HSE06 single point with band energies, 3 runs (48 atoms, 8 k-points, spin-polarised): from 3.6 min (bands at 7 k-points) to 4.9 min (bands at 1 k-point) on 32 vCPUs (Intel Xeon), summing to 12 min.", "PBEsol+U single point, 5 runs (48 atoms, 4 k-points, spin-polarised): 23 to 71 s each on 4 vCPUs, summing to 3.4 min.", "PBEsol+U search for the lowest filling of the orbitals (48 atoms, 4 k-points, spin-polarised, light settings): 4.0 min on 16 vCPUs (Intel Xeon).", "PBEsol+U single point, 3 runs (48 atoms, 4 k-points, spin-polarised): 87 s to 2.8 min each on 4 vCPUs, summing to 5.9 min.", "Together these used 8.3 vCPU-hours."]}}